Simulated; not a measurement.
{"formula": "HfNi12Zn3", "space_group": "P4/mmm", "property": "orbital make-up of the electronic states", "method": {"name": "r²SCAN, with Löwdin's projections of the states", "program": "our DFT code", "known_error": "In our tests on 61 crystals, our DFT code and VASP agreed within 0.05 eV on a centre and 1 point on a share nine times in ten, but another choice of orbitals often changes a share by 10 to 60% of itself, and typically moves a centre by 0.1 eV, or by 0.3 for an early metal's d and 0.7 for a metal's p."}, "notes": ["Our DFT code projects the states on free atoms' orbitals, made orthogonal by Löwdin's method, and our own script averages over energy, so counts and shares are approximate.", "A shell's centre is the mean energy of the middle 80% of its filled states, over all its element's atoms, and its marks are the means around their 10% and 90% points. Its count includes its share of the bonds, so a formally empty shell has one too.", "In our tests against measurement (in arXiv:1505.05245 and arXiv:2007.11150), r²SCAN put the d states of Zn and Cd 1.6 to 3.2 eV too high.", "Energies are from the Fermi level, and states are counted down to −12 eV, or −17 for Hf 5d and Zn 3d. A shell may have gaps between its marks, so its centre is a mean and needn't be a level. Weight in a distant band can pull a mark far out, and the centre too.", "Densities of states are of both spins, and are converged to about 5%, except beside narrow peaks and in dips. Those at the Fermi level are averaged over about 0.1 eV, so beside a steep edge they take in its tail.", "The rest of the states lies in shells that aren't named, such as most elements' outer s, or in no orbital, as between the atoms. Most metals' empty p shells aren't projected on, so their neighbours' counts and shares take in part of that weight.", "These states are calculated without spin–orbit coupling, which would split Hf 5d.", "The remaining notes are on the crystal's structure and ground state.", "r²SCAN can give a metal moments that are too large, or that the real one lacks, and can choose the wrong order."], "caution": "The crystal's structure or ground state is in some doubt; see the notes after the results.", "structure": {"cell": {"a": 3.6, "c": 14.099}, "sites": [["Hf", "1a", 0, 0, 0], ["Ni", "1c", 0.5, 0.5, 0], ["Ni", "1d", 0.5, 0.5, 0.5], ["Ni", "2h", 0.5, 0.5, 0.2558], ["Ni", "4i", 0, 0.5, 0.1345], ["Ni", "4i", 0, 0.5, 0.378], ["Zn", "1b", 0, 0, 0.5], ["Zn", "2g", 0, 0, 0.2569]], "relaxed_in": "r²SCAN", "starting_structure": "a calculated one, made by putting other elements into a structure from the Materials Project or the Crystallography Open Database and relaxing it with the learned potential PET-OMat"}, "values": {"filled_shells": {"Hf 5d": {"electrons_per_atom": 3.3, "centre_eV": -3.15, "lower_mark_eV": -5.0, "upper_mark_eV": -1.0}, "Ni 3d": {"electrons_per_atom": 8.9, "centre_eV": -1.9, "lower_mark_eV": -3.6, "upper_mark_eV": -0.6}, "Zn 3d": {"electrons_per_atom": 10.0, "centre_eV": -7.21, "lower_mark_eV": -7.4, "upper_mark_eV": -6.5}}, "states_at_the_fermi_level_per_eV_per_atom": 0.63, "mean_states_per_eV_per_atom_in_ranges_from_the_fermi_level": {"−1.5 to 0 eV": 1.99, "−0.3 to 0 eV": 0.74, "0 to 0.3 eV": 0.6, "0 to 1.5 eV": 0.41}, "shares_at_the_fermi_level_percent": {"Ni 3d": 79, "Hf 5d": 3, "Zn 3d": 1, "the rest": 18}, "states_at_the_fermi_level_per_eV_per_atom_of_its_element": {"Hf 5d": 0.27, "Ni 3d": 0.66, "Zn 3d": 0.022}}, "ground_state": {"method": "r²SCAN", "program": "our DFT code", "energy_above_hull_meV_per_atom": 23, "magnetic_order": "ferromagnetic", "kind_of_order_is_decided_in_this_method": false}, "notes_on_the_results": {"notes": ["Within 1.5 eV of the Fermi level the density of states, per eV and atom and averaged over about 0.1 eV, is highest (2.82) at −1.30 eV. Within 1.5 eV of the Fermi level it is lowest (0.25) at +0.80 eV.", "The remaining notes are on the crystal's structure and ground state.", "The magnetic order is undecided, since the lowest states are too close to rank with confidence."]}, "run_times": {"this_property": ["Our DFT code, r²SCAN single point with density of states (16 atoms, 300 k-points, 1,620-point k-mesh for the density of states, spin-polarised): 3.6 min on 16 vCPUs (Intel Xeon)."]}}